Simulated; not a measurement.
{"formula": "BaCO3", "space_group": "Pnma", "property": "electric field gradients and quadrupole couplings", "method": {"name": "r²SCAN", "program": "dft", "known_error": "In our tests on 74 crystals, 83 quadrupole couplings of various elements lay typically 10% from the measured ones, and within 25% four times in five, though small ones can be far off."}, "notes": ["The gradients are for atoms at rest. Vzz is the tensor's principal value of largest size. A coupling is the size of eQVzz/h, for the isotope's tabulated quadrupole moment Q (Stone, IAEA, INDC(NDS)-0833, 2021). A site's number counts its element's sites in the structure's order.", "The remaining notes are on the crystal's structure and ground state.", "The gap in r²SCAN is typically 20 to 30% too narrow, by our tests."], "caution": "Some of these results are doubtful; see the notes after them.", "values": {"sites": {"Ba": {"Vzz_1e21_V_per_m2": 3.05, "asymmetry": 0.37, "isotope": "137Ba", "quadrupole_coupling_size_MHz": 17.4, "highest_NQR_line_MHz": 8.91}, "C": {"Vzz_1e21_V_per_m2": 3.07, "asymmetry": 0.01}, "O1": {"Vzz_1e21_V_per_m2": 11.6, "asymmetry": 0.98, "isotope": "17O", "quadrupole_coupling_size_MHz": 7.19, "highest_NQR_line_MHz": 1.91}, "O2": {"Vzz_1e21_V_per_m2": 11.6, "asymmetry": 0.98, "isotope": "17O", "quadrupole_coupling_size_MHz": 7.17, "highest_NQR_line_MHz": 1.9}}}, "structure": {"cell": {"a": 6.4, "b": 5.333, "c": 8.942}, "sites": [["Ba", "4c", 0.2456, 0.25, 0.0838], ["C", "4c", 0.0824, 0.25, 0.7438], ["O", "4c", 0.0896, 0.25, 0.5998], ["O", "8d", 0.0824, 0.0406, 0.8161]], "relaxed_in": "r²SCAN", "starting_structure": "a measured one from the Crystallography Open Database"}, "measured": ["The measured quadrupole coupling of its Ba atoms is 17.4 MHz, for ¹³⁷Ba, by nuclear magnetic resonance (quoted by Mahun et al., Molecules, 2021).", "The measured asymmetry of the field gradient of its Ba atoms is 0.33, by nuclear magnetic resonance (quoted by Mahun et al., Molecules, 2021)."], "ground_state": {"method": "r²SCAN", "program": "dft", "energy_above_hull_meV_per_atom": 0, "magnetic_order": "none"}, "notes_on_the_results": {"notes": ["By Löwdin's projections, O1's p orbital along the axis of Vzz holds 1.43 electrons, and the two across it 1.72 each on average; O2's p orbital along the axis of Vzz holds 1.43 electrons, and the two across it 1.72 each on average. These counts move charge from anions to cations, so they compare only between sites with like neighbours, and to about 0.03 electron. They can explain a change of tens of percent in a gradient, but no smaller one.", "Where the asymmetry is near 1, Vzz's sign and axis say little."]}, "run_times": {"this_property": ["r²SCAN single point with electric field gradients (20 atoms, 120 k-points): 7 s on 4 vCPUs (AMD EPYC).", "r²SCAN single point (20 atoms, 120 k-points): 16 s on 4 vCPUs (AMD EPYC).", "Together these used 92 vCPU-seconds."]}}